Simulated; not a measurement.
{"material": "amorphous Si₅₇Al₄₃ oxynitride with 40% N", "family": "silicate glasses and oxynitrides", "design": {"base": "Al", "second": "Si", "second_percent": 57, "third": null, "third_percent": 0, "fourth": null, "fourth_percent": 0, "nitrogen": 40}, "nominal_atomic_percent": {"Al": 17.29, "N": 23.92, "O": 35.88, "Si": 22.91}, "method": "The learned potential PET-MAD-S 1.6 cooled 6 melts of about 98 atoms (starting temperature 3900 to 4100 K) at 86 to 91 K/ps, with its pressure corrected to DFT's, to 45% of their starting temperature, and then to 300 K in a few ps. r²SCAN+rVV10 then relaxed each glass's atoms and volume at 0 K. Springs kept the hot anions from pairing. So fast a quench leaves more disorder than a real glass has, and the composition may really crystallise or unmix. VASP then calculated the cells in r²SCAN+rVV10 at one k-point, without spin. A cell counts as relaxed if no force is over 0.15 eV/Å. A learned potential proposes how the ions follow a strain or a field, and directions in which it slides are pinned. That can leave one cell's modulus a fifth too high. The moduli are Voigt's averages, an upper bound. Neighbours are counted within 1.32 times the cation's usual distance to its three nearest anions, and their means are over the cations. The mean bond length averages each kind of bond's median. The formation energy is from the elements' crystals and molecules, whose runs had their own cutoff and k-meshes, with no correction. The electrons' responses are plain r²SCAN's. The spectrum is of independent electrons on a finer mesh, with the empty bands raised by HSE06's shift. Tauc's line is fitted where α is 30,000 to 200,000 per cm, and no gap is given where it ends well below the cells' lowest transitions. The index is at 633 nm, from ε∞ in a finite field, with that spectrum's dispersion.", "check_against_measurements": {"summary": "Against measurements on dense films and bulk glasses of oxides and oxynitrides, this method's mean error, and its root-mean-square error in a change, were: density 1% low and 5% (45 cases); Young's modulus 18% low and 21% (29 cases); index 1% high and 3% (34 cases); dielectric constant κ 3% low and 37% (76 cases); Tauc gap 13% low and 23% (31 cases, and 1 with no value). Over amorphous materials of all sorts, they were 1% high and 2% for 50 bond lengths, and 1% high and 13% for 53 coordination numbers. No formation energy or thermal conductivity was compared.", "properties": {"density": {"bar": "met", "least_change_taken_as_resolved": "12%"}, "Young's modulus": {"bar": "missed, with an error in a change of 21% (23% among films), against a bar of 11% and 64% for predicting no change", "least_change_taken_as_resolved": "26%"}, "refractive index": {"bar": "missed, with an error in a change of 4.1% among films, against a bar of 3.5% and 19% for predicting no change", "least_change_taken_as_resolved": "7%"}, "dielectric constant κ": {"bar": "missed, with an error in a change of 37% (45% among films), against a bar of 15% and 90% for predicting no change", "least_change_taken_as_resolved": "45%"}, "Tauc gap": {"bar": "missed, with an error in a change of 23%, against a bar of 9% and 39% for predicting no change", "least_change_taken_as_resolved": "26%"}, "mean bond length": {"bar": "missed, with an error in a change of 2.7% among films, against a bar of 2% and 22% for predicting no change", "least_change_taken_as_resolved": "4%"}, "mean coordination number": {"bar": "missed, with an error in a change of 13% (15% among films), against a bar of 10% and 69% for predicting no change", "least_change_taken_as_resolved": "17%"}}}, "density_g_per_cm3": {"mean": 2.868, "standard_error": 0.042, "cells": 6}, "youngs_modulus_gpa": {"mean": 152.031, "standard_error": 8.768, "cells": 6}, "refractive_index": {"mean": 1.761, "standard_error": 0.012, "cells": 4}, "static_dielectric_constant": {"mean": 7.242, "standard_error": 0.509, "cells": 4}, "tauc_gap_ev": {"mean": 5.199, "standard_error": 0.071, "cells": 4}, "mean_coordination": {"mean": 4.136, "standard_error": 0.038, "cells": 6}, "mean_bond_length_angstrom": {"mean": 1.755, "standard_error": 0.004, "cells": 6}, "formation_energy_ev_per_atom": {"mean": -2.222, "standard_error": 0.01, "cells": 6}, "reuss_lower_bound_on_youngs_modulus_gpa": 134.284, "neighbours": {"Al": {"N": {"number": 1.716, "median_distance_angstrom": 1.879}, "O": {"number": 2.559, "median_distance_angstrom": 1.82}}, "N": {"Al": {"number": 1.25, "median_distance_angstrom": 1.879}, "Si": {"number": 1.964, "median_distance_angstrom": 1.718}}, "O": {"Al": {"number": 1.237, "median_distance_angstrom": 1.82}, "Si": {"number": 1.256, "median_distance_angstrom": 1.646}}, "Si": {"N": {"number": 2.052, "median_distance_angstrom": 1.718}, "O": {"number": 1.978, "median_distance_angstrom": 1.646}}}, "spectrum": {"note": "Near and below the gap it includes the defect states that so fast a quench leaves.", "photon_energy_ev": [4.2, 4.7, 5.2, 5.7, 6.2, 6.7, 7.2, 7.7, 8.2], "epsilon_2": [0.01, 0.011, 0.04, 0.126, 0.289, 0.478, 0.855, 1.252, 1.735]}, "notes_on_the_results": {"remarks": ["HSE06's highest filled and lowest empty levels at Γ, which may be a defect's, lie 4.49, 3.91, 4.28, 4.33 eV apart in the cells. It puts the six levels on each side of the gap 0.96 eV further apart, on average, than r²SCAN does.", "Tauc's line is fitted to the cells' mean r²SCAN spectrum of independent electrons, raised by that much, where α is 30,000 to 200,000 cm⁻¹. α first reaches 10,000 cm⁻¹ at 5.50 eV and 100,000 cm⁻¹ at 6.90 eV.", "The cells' own indices are 1.791, 1.732, 1.768, 1.752, and those cells' mean density is 2.833 g/cm³."]}, "run_times": ["melt and quench on the learned potential PET-MAD-S 1.6 (with VASP's single points, to correct its pressure), 6 runs (97 to 102 atoms): 4,135 to 6,468 s each on 4 vCPUs (AMD EPYC).", "r²SCAN+rVV10 relaxation in VASP, 6 runs (97 to 102 atoms): 165 to 300 s each on 16 vCPUs (AMD EPYC, Intel Xeon).", "r²SCAN response to a field in VASP, 4 runs (97 to 102 atoms): 830 to 1,346 s each on 16 vCPUs (AMD EPYC).", "r²SCAN response to a field in VASP (again, by damped steps, as the Born charges had missed their sum rule) (97 atoms): 821 s on 16 vCPUs (Intel Xeon).", "r²SCAN+rVV10 force constants in VASP, 4 runs (97 to 102 atoms): 336 to 690 s each on 16 vCPUs (AMD EPYC, Intel Xeon).", "r²SCAN+rVV10 elastic constants in VASP, 6 runs (97 to 102 atoms): 438 to 1,083 s each on 16 vCPUs (AMD EPYC, Intel Xeon).", "HSE06 levels in VASP, 4 runs (97 to 102 atoms): 86 to 300 s each on 16 vCPUs (AMD EPYC, Intel Xeon).", "r²SCAN optical spectrum in VASP, 4 runs (97 to 102 atoms): 388 to 552 s each on 16 vCPUs (AMD EPYC, Intel Xeon)."]}